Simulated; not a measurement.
{"formula": "CrOCl", "space_group": "Pmmn", "property": "relaxed structure and ground state", "method": {"name": "rVV10", "program": "VASP 6.6.1", "in_general": "The crystal is relaxed with density functional theory in VASP, a plane-wave PAW code, using rVV10, a nonlocal van der Waals functional, with spin. DFT starts from a learned potential's guess (PET-MAD or PET-OMat) where that lies near the starting structure, and from the starting structure too where the guess goes far. A few collinear magnetic orders are tried wherever a moment survives, and the relaxation keeps the starting symmetry unless such an order lowers it. All this is at 0 K, for perfectly ordered crystals, without zero-point energy, spin–orbit coupling or a Hubbard U. VASP gives the energies, forces and stresses, and our own optimiser moves the atoms and the cell, with the stress corrected for the finite cutoff.", "caveats": ["This functional's exchange is a GGA's, which makes a magnetic insulator's gap far too narrow, or closes it. In our test rev-vdW-DF2 gave NiCl₂ 1.0 eV, where HSE06 gave 4.2."]}, "notes": ["This functional's exchange is a GGA's, which makes a magnetic insulator's gap far too narrow, or closes it. In our test rev-vdW-DF2 gave NiCl₂ 1.0 eV, where HSE06 gave 4.2."], "structure": {"origin_choice": 2, "cell": {"a": 3.202, "b": 3.894, "c": 7.671}, "sites": [["Cr", "2a", 0.25, 0.25, 0.1117], ["O", "2b", 0.25, 0.75, 0.0564], ["Cl", "2b", 0.25, 0.75, 0.666]], "relaxed_in": "rVV10", "starting_structure": "a calculated one from the Materials Project", "before_relaxation": {"space_group": "Pmmn", "origin_choice": 2, "cell": {"a": 3.19, "b": 3.867, "c": 7.952}, "sites": [["Cr", "2a", 0.25, 0.25, 0.106], ["O", "2b", 0.25, 0.75, 0.0522], ["Cl", "2b", 0.25, 0.75, 0.6814]]}}, "values": {"volume_Å3_per_atom": 15.94, "density_g_per_cm3": 3.59, "formation_energy_eV_per_atom": -1.767, "band_gap_eV": 1.33, "least_direct_gap_eV": 1.37, "magnetic_order": "antiferromagnetic", "net_spin_moment_μB_per_formula_unit": 0.0, "largest_atomic_spin_moment_μB": 2.34}, "notes_on_the_results": {"notes": ["Relaxed CrOCl: space group Pmmn, 6 atoms in the primitive cell, 15.94 Å³ per atom, 3.59 g/cm³", "Neighbours: Cr has 4 O (2 at 1.99 and 2 at 2.06 Å) and 2 Cl at 2.34 Å [CrO₄Cl₂ octahedron, angles 82 to 102°]. O has 4 Cr (2 at 1.99 and 2 at 2.06 Å). Cl has 2 Cr at 2.34 Å (86° apart). The shortest Cr–Cr distance is 3.05 Å.", "The strongest bonds, judged by their lengths, form layers, and the shortest contact between those is Cl–Cl at 3.58 Å.", "Formation energy: −1.767 eV per atom, from antiferromagnetic bcc Cr (space group Im-3m), O₂ molecules and Cl₂ molecules.", "Magnetism: antiferromagnetic, with no net moment. Spins are opposed in half of the Cr–Cr pairs at 3.05 Å and in all at 3.20 Å. The spins form alternating (102) layers, 2.5 Å apart. The pairs that O bridges at over 140° are Cr–O–Cr at 3.89 Å (155°), all parallel. The moments within atomic spheres, whose radii are about 0.4 of each atom's shortest bond and so grow with it, are Cr ±2.34 μB.", "This is the lowest state found from nine collinear starts. On the structure relaxed from parallel spins, rougher runs with fewer k-points give the states these energies in meV per Cr, by the share of Cr–Cr pairs that are opposed: this order (half at 3.06 Å, none at 3.89 Å and 1/3 at 6.46 Å), −8.9; all at 3.06 Å, none at 3.89 Å and none at 6.46 Å, −2.1; all at 3.06 Å, none at 3.89 Å and 2/3 at 6.46 Å, −1.8; none at 3.06 Å, none at 3.89 Å and 2/3 at 6.46 Å, 0.0; parallel, 0; half at 3.06 Å, all at 3.89 Å and 1/3 at 6.46 Å, +12.2. With each relaxed and with the full k-points, this state lies 12.1 meV per Cr below parallel spins. The list leaves out further states, from +2.8 up.", "This order strains the crystal by up to 0.2% and shifts atoms by up to 0.01 Å, which is averaged out in the structure above.", "Band gap (rVV10): 1.33 eV, indirect. The least direct gap is 1.37 eV. That is in the zone of the magnetic cell, which is twice as large as the crystal's primitive cell and folds its bands."]}, "run_times": {"this_calculation": ["VASP, rVV10 single point, 13 runs: from 24 s (6 atoms, 80 k-points, light settings) to 97 s (12 atoms, 40 k-points, spin-polarised, light settings) on 16 vCPUs, summing to 13 min.", "VASP, rVV10 single point (24 atoms, 32 k-points, spin-polarised, light settings): 3.4 min on 32 vCPUs (AMD EPYC).", "The learned potential PET-OMat, finite-difference Hessian to precondition DFT's relaxation, 8 runs: from 8 s to 14 s (both of those: 6 atoms) on 4 vCPUs (AMD EPYC), summing to 78 s.", "VASP, rVV10 relaxation, 8 runs (spin-polarised): from 2.4 min (6 atoms, 108 k-points, 3 steps) to 9.4 min (6 atoms, 80 k-points, 8 steps) on 16 vCPUs, summing to 43 min.", "VASP, rVV10 single point with band energies (12 atoms, 108 k-points, bands at 165 k-points, spin-polarised): 8.3 min on 16 vCPUs (Intel Xeon).", "Together these used 19 vCPU-hours."]}}